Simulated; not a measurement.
{"formula": "ZrNb2Mo", "space_group": "P4/mmm", "property": "electric field gradients and quadrupole couplings", "method": {"name": "r²SCAN", "program": "dft", "known_error": "In our tests on 74 crystals, 83 quadrupole couplings of various elements lay typically 10% from the measured ones, and within 25% four times in five, though small ones can be far off."}, "notes": ["The gradients are for atoms at rest. Vzz is the tensor's principal value of largest size. A coupling is the size of eQVzz/h, for the isotope's tabulated quadrupole moment Q (Stone, IAEA, INDC(NDS)-0833, 2021)."], "caution": "Some of these results are doubtful; see the notes after them.", "structure": {"cell": {"a": 3.251, "c": 7.015}, "sites": [["Zr", "1a", 0, 0, 0], ["Nb", "2h", 0.5, 0.5, 0.2795], ["Mo", "1b", 0, 0, 0.5]], "relaxed_in": "r²SCAN", "starting_structure": "a calculated one from the Alexandria database"}, "values": {"sites": {"Zr": {"Vzz_1e21_V_per_m2": -2.13, "asymmetry": 0.0, "isotope": "91Zr", "quadrupole_coupling_size_MHz": 9.06, "highest_NQR_line_MHz": 2.72}, "Nb": {"Vzz_1e21_V_per_m2": 2.23, "asymmetry": 0.0, "Vzz_axis": "along c (towards a neighbouring Nb)", "isotope": "93Nb", "quadrupole_coupling_size_MHz": 17.3, "highest_NQR_line_MHz": 2.88}, "Mo": {"Vzz_1e21_V_per_m2": 1.17, "asymmetry": 0.0, "isotope": "95Mo", "quadrupole_coupling_size_MHz": 0.624, "highest_NQR_line_MHz": 0.187}}}, "ground_state": {"method": "r²SCAN", "program": "dft", "energy_above_hull_meV_per_atom": 77, "magnetic_order": "none"}, "notes_on_the_results": {"notes": ["By Löwdin's projections, Nb's d orbitals hold 4.32 electrons, and dxy + dx²−y² − (dxz + dyz)/2 − dz² is −0.02, with z along the axis of Vzz. These counts move charge from anions to cations, so they compare only between sites with like neighbours, and to about 0.03 electron. A positive imbalance makes Vzz more positive, but uneven p orbitals, which aren't counted, often outweigh it.", "At Zr and Mo, a coarser mesh of k-points may change the gradient by up to a quarter, or by 0.04 × 10²¹ V/m² where it is small."]}, "run_times": {"this_property": ["r²SCAN single point with electric field gradients (4 atoms, 13,750 k-points): 16 s on 16 vCPUs (Intel Xeon).", "r²SCAN single point with electric field gradients (4 atoms, 5,184 k-points): 31 s on 4 vCPUs (Intel Xeon).", "r²SCAN single point (4 atoms, 2,800 k-points): 20 s on 4 vCPUs (Intel Xeon).", "Together these used 7.7 vCPU-minutes."]}}